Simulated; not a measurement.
{"formula": "Mg2BiH", "space_group": "Pnma", "property": "band gap", "method": {"name": "HSE06, without phonons or spin–orbit coupling, but for the values that name the coupling", "program": "dft", "known_error": "In our tests on 56 compounds of Tl, Pb or Bi, HSE06 without spin–orbit coupling missed the measured gap by 0.5 eV on average, and was usually too wide."}, "notes": ["HSE06's band edges were sought on its k-mesh, at points where the ground state's bands lie at or near their edges, and where its own levels pointed to a narrower gap. So a place that symmetry doesn't fix is usually taken from those bands, and is only rough.", "The change that spin–orbit coupling makes to the gap is from HSE06 made self-consistent with it.", "In our tests on 16 gaps under 4 eV, HSE06 with the coupling was 0.2 eV narrower than measured on average, and it can be 1 eV narrower in an ionic crystal.", "Coordinates of k are in the reciprocal axes of the conventional cell."], "structure": {"cell": {"a": 8.346, "b": 5.829, "c": 6.607}, "sites": [["Mg", "4a", 0, 0, 0], ["Mg", "4c", 0.1067, 0.25, 0.4411], ["Bi", "4c", 0.3036, 0.25, 0.8284], ["H", "4c", 0.4894, 0.25, 0.3171]], "relaxed_in": "r²SCAN", "starting_structure": "a calculated one from the Alexandria database"}, "values": {"band_gap_eV": 1.0, "gap_type": "indirect", "valence_top_at": "near k = (0.13, 0, 0)", "conduction_bottom_at": "Γ", "least_direct_gap_eV": 1.07, "least_direct_gap_at": "near k = (0.1, 0, 0)", "band_gap_with_spin_orbit_eV": 0.67, "least_direct_gap_with_spin_orbit_eV": 0.98}, "ground_state": {"method": "r²SCAN", "program": "dft", "energy_above_hull_meV_per_atom": 30, "band_gap_eV": 0.93, "band_gap_with_spin_orbit_eV": 0.64, "magnetic_order": "none"}, "notes_on_the_results": {"notes": ["At their nearest, the two edges' k-points lie 0.10 Å⁻¹ apart."]}, "run_times": {"this_property": ["HSE06 single point with band energies, 2 runs (16 atoms): 19 s (18 k-points, bands at 3 k-points) and 37 s (54 k-points, bands at 6 k-points) on 16 vCPUs (Intel Xeon).", "HSE06+SOC single point with band energies (16 atoms, 18 k-points, bands at 3 k-points): 53 s on 32 vCPUs (Intel Xeon).", "Together these used 43 vCPU-minutes."]}}